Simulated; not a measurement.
{"formula": "Ba5Ho8Zn4O21", "space_group": "I4/m", "property": "electric field gradients and quadrupole couplings", "method": {"name": "r²SCAN", "program": "our DFT code", "known_error": "In our tests on 74 crystals, 83 quadrupole couplings of various elements lay typically 10% from the measured ones, and within 25% four times in five, though small ones can be far off."}, "notes": ["The gradients are for atoms at rest. Vzz is the tensor's principal value of largest size. A coupling is the size of eQVzz/h, for the isotope's tabulated quadrupole moment Q (Stone, IAEA, INDC(NDS)-0833, 2021). A site's number counts its element's sites in the structure's order.", "Any hyperfine field from the 4f moments of Ho is left out.", "The remaining notes are on the crystal's structure and ground state.", "Ho is calculated as trivalent, with its 4f electrons held in the core, so their moment and levels are left out. Its PAW file is pslibrary's, regenerated with an added f projector that was set by agreement with VASP.", "The gap in r²SCAN is usually too narrow, but the 4f levels that are left out, above all Pr's and Tb's, can really lie inside a wide gap, and make the real one narrower still."], "caution": "Some of these results are doubtful; see the notes after them.", "structure": {"cell": {"a": 13.69, "c": 5.68}, "sites": [["Ba", "2a", 0, 0, 0], ["Ba", "8h", 0.1395, 0.4645, 0], ["Ho", "8h", 0.1679, 0.7526, 0], ["Ho", "8h", 0.3574, 0.5881, 0], ["Zn", "8h", 0.0405, 0.2503, 0], ["O", "2b", 0, 0, 0.5], ["O", "8h", 0.0378, 0.629, 0], ["O", "16i", 0.0479, 0.8223, 0.2497], ["O", "16i", 0.1478, 0.2579, 0.2474]], "relaxed_in": "r²SCAN", "starting_structure": "a measured one from the Crystallography Open Database"}, "values": {"sites": {"Ba1": {"Vzz_1e21_V_per_m2": -8.17, "asymmetry": 0.0, "isotope": "137Ba", "quadrupole_coupling_size_MHz": 46.6, "highest_NQR_line_MHz": 23.3}, "Ba2": {"Vzz_1e21_V_per_m2": 6.06, "asymmetry": 0.06, "isotope": "137Ba", "quadrupole_coupling_size_MHz": 34.6, "highest_NQR_line_MHz": 17.3}, "Ho1": {"Vzz_1e21_V_per_m2": null}, "Ho2": {"Vzz_1e21_V_per_m2": null}, "Zn": {"Vzz_1e21_V_per_m2": 3.83, "asymmetry": 0.3, "Vzz_axis": "at right angles to c", "isotope": "67Zn", "quadrupole_coupling_size_MHz": 11.3, "highest_NQR_line_MHz": 3.34}, "O1": {"Vzz_1e21_V_per_m2": -0.61, "asymmetry": 0.0, "isotope": "17O", "quadrupole_coupling_size_MHz": 0.377, "highest_NQR_line_MHz": 0.113}, "O2": {"Vzz_1e21_V_per_m2": 3.38, "asymmetry": 0.21, "isotope": "17O", "quadrupole_coupling_size_MHz": 2.09, "highest_NQR_line_MHz": 0.622}, "O3": {"Vzz_1e21_V_per_m2": 1.77, "asymmetry": 0.75, "isotope": "17O", "quadrupole_coupling_size_MHz": 1.09, "highest_NQR_line_MHz": 0.302}, "O4": {"Vzz_1e21_V_per_m2": 2.62, "asymmetry": 0.57, "isotope": "17O", "quadrupole_coupling_size_MHz": 1.62, "highest_NQR_line_MHz": 0.461}}}, "ground_state": {"method": "r²SCAN", "program": "our DFT code", "energy_above_hull_meV_per_atom": 0, "magnetic_order_without_4f_moments": "none"}, "notes_on_the_results": {"notes": ["In 10²¹ V/m², Vzz comes out as +4.35 (asymmetry 0.17) at Ho1 and +8.79 (asymmetry 0.86) at Ho2. That isn't given as a value, since the 4f electrons are frozen as a round shell, which leaves out their own gradient.", "Where the asymmetry is near 1, Vzz's sign and axis say little."]}, "run_times": {"this_property": ["Our DFT code, r²SCAN single point with electric field gradients (38 atoms, 81 k-points): 14 s on 16 vCPUs (AMD EPYC)."]}}